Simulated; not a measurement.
{"property": "how strain changes a point defect's energies", "host": "rock-salt ZrN", "formula": "ZrN", "defect": "Fe on a site of Zr", "symbol": "Fe_Zr", "method": "Plane-wave PAW DFT, in a supercell of 128 sites with 6×6×6 k-points, Methfessel–Paxton smearing of 0.2 eV and the defect's own symmetry, at 0 K and without vibrations, dispersion or spin–orbit coupling. It started on that site and was rattled and relaxed, and no other site was searched. PBEsol relaxed the atoms to 0.005 eV/Å without strain, and to 0.01 at each strain of the series. r²SCAN and RPBE each moved the atoms again, without strain. Each method has its own lattice and elastic constants, and its cutoff's middle is 510 eV in PBEsol, 570 eV in r²SCAN and 510 eV in RPBE. Each relaxed cell was searched for lower electronic states of that symmetry. A strained one starts from the unstrained structure and magnetic order, so another form may come lower under strain. Dipoles come from the stress less the perfect supercell's, averaged over the defect's own symmetry.", "known_error": "On about 4×4×4 k-points the main method (PBEsol, or RPBE in Fe, Co and Ni) missed 63 measured volumes of solutes and vacancies in elemental metals by just over 25% of their mean size on average, with every clear sign right, which narrowly fails a mark that was set beforehand. It was worst in iron and for both vacancies that were checked, whose contractions came out about twice the measured ones. No compound was checked. The series' departures from straight lines depend on the k-mesh, and are unsure.", "definitions": "Strain and stress are positive in tension. The conventional cell's a lies along x and its b in the plane of x and y, and tensors are listed as xx, yy, zz, yz, xz and xy. The elastic dipole is minus the formation energy's slope in the strain, with the atoms' chemical potentials fixed. The relaxation volume is that energy's slope in the pressure, where 1 Å³ is 6.24 meV/GPa. It's the crystal's change of volume at a fixed number of sites. An atom's listed neighbours are only its nearest, and may leave out bonds that are over about a tenth longer. Under biaxial strain the crystal is a film on the named plane with a free face, and under uniaxial stress a bar along the named direction with free sides, both by linear elasticity.", "notes": ["At a biaxial strain of +1% in PBEsol, the defect may have changed its form, as an atom moved 0.33 Å.", "At a biaxial strain of +2% in PBEsol, the defect may have changed its form, as an atom moved 0.47 Å and its spin moved."], "host_crystal": {"space_group": "Fm-3m", "a_b_c_Å": {"PBEsol": [4.552, 4.552, 4.552], "r²SCAN": [4.586, 4.586, 4.586], "RPBE": [4.619, 4.619, 4.619]}, "volume_per_atom_Å3": {"PBEsol": 11.79, "r²SCAN": 12.06, "RPBE": 12.32}, "bulk_modulus_GPa": {"PBEsol": 269, "r²SCAN": 262, "RPBE": 237}, "elastic_constants_in_PBEsol_GPa": {"C11": 582, "C12": 112, "C44": 124}}, "structure_in_PBEsol": {"point_group_within_0.04_Å": "3m", "in_words": "One Fe has 6 N at 2.27 to 2.31 Å, and lies on a site of Zr, which in the perfect crystal has 6 neighbours at a mean 2.28 Å. The largest moments, in μB, are 2.98 on Fe.", "nearest_atoms_Å": ["Fe 0.00 0.00 0.00", "N 2.27 -0.02 -0.02", "N -0.02 -0.02 2.27", "N -0.02 2.27 -0.02", "N -0.02 -0.02 -2.31", "N -0.02 -2.31 -0.02", "N -2.31 -0.02 -0.02"]}, "change_in_the_cell's_moment_μB": {"PBEsol": 3.1, "r²SCAN": 3.2, "RPBE": 3.1}, "guest's_moment_μB": {"PBEsol": 3.0, "r²SCAN": 3.2, "RPBE": 3.0}, "Bader_charges_and_volumes_in_PBEsol": "Fe +0.93 e and 10.5 Å³; the perfect host's N -1.87 e and 12.0 Å³; the perfect host's Zr +1.87 e and 11.6 Å³", "elastic_dipole_eV": {"PBEsol": [-5.7, -5.7, -5.7, 0.0, 0.0, 0.0], "r²SCAN": [-5.4, -5.4, -5.4, 0.0, 0.0, 0.0], "RPBE": [-4.5, -4.5, -4.5, 0.0, 0.0, 0.0]}, "relaxation_volume_Å3": {"PBEsol": -3.4, "r²SCAN": -3.3, "RPBE": -3.1}, "slopes_of_the_formation_energy": {"meV_per_%_of_biaxial_strain": {"(0 0 1)": {"PBEsol": 93, "r²SCAN": 85, "RPBE": 71}}, "meV_per_%_of_strain_under_uniaxial_stress": {"[1 0 0]": {"PBEsol": 39, "r²SCAN": 35, "RPBE": 29}}}, "agreement_of_the_methods": "Each of the defect's volumes and slopes has 3 methods. Of the 3 that aren't close to zero, they agree on every sign, and their range is a median 24% of the largest size. With PBEsol on 8×8×8 k-points, the relaxation volume of the defect is -3.4 Å³ against -3.4, which differs by 0% of the host's volume per atom. Its dipole's components change by up to 0.0 eV and its principal values by 0.0, of at most 5.7.", "series_in_PBEsol": {"hydrostatic_pressure": {"volume_change_%": [-1.5, 0.0, 1.5], "pressure_GPa": [4.17, 0.0, -3.89], "defect": {"change_in_formation_energy_meV": [-90, 0, 78], "mean_distance_from_Fe_to_its_6_nearest_N_Å": [2.279, 2.295, 2.333]}}, "biaxial_strain_on_(0 0 1)": {"strain_%": [-2.0, -1.0, 0.0, 1.0, 2.0], "stress_GPa": [-14.84, -6.95, 0.0, 6.1, 11.43], "volume_change_per_unit_strain": 1.61, "defect": {"change_in_formation_energy_meV": [-268, -113, 0, 62, 66], "mean_distance_from_Fe_to_its_6_nearest_N_Å": [2.278, 2.285, 2.295, 2.337, 2.38]}}, "uniaxial_stress_along_[1 0 0]": {"strain_%": [-1.0, 0.0, 1.0], "stress_GPa": [-5.77, 0.0, 5.15], "volume_change_per_unit_strain": 0.68, "defect": {"change_in_formation_energy_meV": [-50, 0, 24], "mean_distance_from_Fe_to_its_6_nearest_N_Å": [2.297, 2.295, 2.311]}}}, "run_times": ["PBEsol relaxation, in the DFT code (128 atoms): 95 s on 32 vCPUs (AMD EPYC).", "PBEsol relaxation and search for lower states of the perfect supercell, in the DFT code, 2 runs (128 atoms): 114 to 247 s each on 32 vCPUs (Intel Xeon).", "PBEsol relaxation and search for lower states, in the DFT code, 2 runs (128 atoms): 861 to 1,227 s each on 32 vCPUs (AMD EPYC, Intel Xeon).", "PBEsol relaxations and searches for lower states under strain of the perfect supercell, in the DFT code, 3 runs (128 atoms): 236 to 870 s each on 32 vCPUs (AMD EPYC, Intel Xeon).", "PBEsol relaxations and searches for lower states under strain, in the DFT code, 3 runs (128 atoms): 2,775 to 7,053 s each on 32 vCPUs (AMD EPYC, Intel Xeon).", "PBEsol relaxations and searches for lower states under strain, in the DFT code, in which at least one calculation stopped for want of memory, 2 runs (128 atoms): 411 to 916 s each on 32 vCPUs (AMD EPYC, Intel Xeon).", "r²SCAN relaxation and search for lower states of the perfect supercell, in the DFT code (128 atoms): 167 s on 32 vCPUs (Intel Xeon).", "r²SCAN relaxation and search for lower states, in the DFT code (128 atoms): 2,145 s on 32 vCPUs (AMD EPYC 9755).", "RPBE relaxation and search for lower states of the perfect supercell, in the DFT code (128 atoms): 165 s on 32 vCPUs (Intel Xeon).", "RPBE relaxation and search for lower states, in the DFT code (128 atoms): 1,114 s on 32 vCPUs (AMD EPYC 9755).", "PBEsol relaxation and search for lower states, in the DFT code, in which at least one calculation stopped for want of memory: 320 s on 32 vCPUs (AMD EPYC 9755)."]}